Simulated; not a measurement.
{"formula": "Ag4TiSe4", "space_group": "I-42m", "property": "infrared spectrum", "method": {"name": "r²SCAN+rVV10, from the harmonic vibrations at Γ and the Born charges, with the response to a field in r²SCAN", "program": "our DFT code", "known_error": "In our tests of r²SCAN on 200 measured infrared and Raman lines of 41 crystals, half of the frequencies were within 1.6% and nine in ten within 7%, soft ones worst, but no intensity was compared with a measurement."}, "notes": ["By symmetry, the optical modes are 3A1 + B1, seen in Raman spectra alone; 4B2 + 7E, seen in both Raman and infrared spectra; and 2A2, seen in neither.", "Only a few kinds of bond are examined in naming a mode's motion, so it may also stretch others.", "The lines are at their harmonic, transverse frequencies, and a negative one is imaginary. Stability away from Γ wasn't calculated. Intensities are areas, averaged over directions and for a mole of the formula as it's written. A relative one has the largest as 100, and is null where symmetry forbids the line. Brackets give the direction of the field that is absorbed. Only the main shares of the kinetic energy are given.", "The remaining notes are on the crystal's structure and ground state.", "r²SCAN+rVV10 puts Cu's and Ag's filled d levels too high, so such a compound's gap is typically 0.6 to 1.1 eV too narrow, and can close."], "caution": "Some of these results are doubtful; see the notes after them.", "structure": {"cell": {"a": 6.206, "c": 11.346}, "sites": [["Ag", "4c", 0, 0.5, 0], ["Ag", "4e", 0, 0, 0.2792], ["Ti", "2a", 0, 0, 0], ["Se", "8i", 0.226, 0.226, 0.1256]], "relaxed_in": "r²SCAN+rVV10", "starting_structure": "a calculated one, made by putting other elements into a structure from the Materials Project or the Crystallography Open Database and relaxing it with the learned potential PET-OMat"}, "values": {"infrared_active_lines": 11, "strongest_line_cm-1": 304, "its_intensity_km_per_mol": 455, "total_intensity_km_per_mol": 840, "highest_polar_longitudinal_frequency_cm-1": 315, "lines": [{"frequency_cm-1": -17, "symmetry": "E (⊥ c)", "relative_intensity": 0, "raman_active": true, "kinetic_energy": "Ag 72%, Se 28%"}, {"frequency_cm-1": 26, "symmetry": "A2", "relative_intensity": null, "raman_active": false, "kinetic_energy": "Ag 75%, Se 25%"}, {"frequency_cm-1": 48, "symmetry": "A1", "relative_intensity": null, "raman_active": true, "kinetic_energy": "Ag 86%"}, {"frequency_cm-1": 73, "symmetry": "E (⊥ c)", "relative_intensity": 0, "raman_active": true, "kinetic_energy": "Ag 81%, Se 18%"}, {"frequency_cm-1": 88, "symmetry": "B2 (∥ c)", "relative_intensity": 2, "raman_active": true, "kinetic_energy": "Ag 99%"}, {"frequency_cm-1": 96, "symmetry": "E (⊥ c)", "relative_intensity": 0, "raman_active": true, "kinetic_energy": "Ag 92%"}, {"frequency_cm-1": 114, "symmetry": "B2 (∥ c)", "relative_intensity": 10, "raman_active": true, "kinetic_energy": "Se 43%, Ag 39%, Ti 18%"}, {"frequency_cm-1": 137, "symmetry": "E (⊥ c)", "relative_intensity": 19, "raman_active": true, "kinetic_energy": "Ag 46%, Se 41%"}, {"frequency_cm-1": 154, "symmetry": "E (⊥ c)", "relative_intensity": 1, "raman_active": true, "kinetic_energy": "Se 70%, Ag 29%"}, {"frequency_cm-1": 156, "symmetry": "A2", "relative_intensity": null, "raman_active": false, "kinetic_energy": "Se 75%, Ag 25%"}, {"frequency_cm-1": 158, "symmetry": "B1", "relative_intensity": null, "raman_active": true, "kinetic_energy": "Se 100%"}, {"frequency_cm-1": 167, "symmetry": "A1", "relative_intensity": null, "raman_active": true, "kinetic_energy": "Se 87%"}, {"frequency_cm-1": 168, "symmetry": "B2 (∥ c)", "relative_intensity": 1, "raman_active": true, "kinetic_energy": "Se 88%"}, {"frequency_cm-1": 177, "symmetry": "E (⊥ c)", "relative_intensity": 0, "raman_active": true, "kinetic_energy": "Se 71%, Ag 24%"}, {"frequency_cm-1": 229, "symmetry": "A1", "relative_intensity": null, "raman_active": true, "kinetic_energy": "Se 98%"}, {"frequency_cm-1": 300, "symmetry": "B2 (∥ c)", "relative_intensity": 49, "raman_active": true, "kinetic_energy": "Ti 70%, Se 29%", "motion": "stretches Ti–Se"}, {"frequency_cm-1": 304, "symmetry": "E (⊥ c)", "relative_intensity": 100, "raman_active": true, "kinetic_energy": "Ti 71%, Se 28%", "motion": "stretches Ti–Se"}]}, "ground_state": {"method": "r²SCAN+rVV10", "program": "our DFT code", "energy_above_hull_meV_per_atom": 61, "magnetic_order": "none"}, "repeats": [{"of": "the infrared spectrum", "report": ["Where the record gives no value, any figure that this repeat has for it isn't a value either.", "The force constants were calculated again, by displacements in VASP with r²SCAN+rVV10, on the first calculation's structure, with no atom relaxed again. The highest mode lies at 304 cm⁻¹. The lowest lies at 17i, which is within the noise that a first run is allowed too. The line at 304 cm⁻¹ moves to 304. The strengths rest on Born charges from finite fields in VASP with r²SCAN+rVV10. The strongest line, at 304 cm⁻¹ and of symmetry E, has 447 km/mol for each formula unit. All the infrared modes together have 827, or 3.79 km/mol for each Å³. The strongest has 54% of the whole spectrum's strength."]}], "notes_on_the_results": {"notes": ["The Born charges, as means over directions and each element's atoms, are 0.85 for Ag, 2.26 for Ti and −1.41 for Se. A line's dipole needn't follow from the mean Born charges, since their principal values run from 0.56 to 1.28 for Ag and from −2.81 to −0.70 for Se.", "The lowest vibration at Γ, at 17i cm⁻¹, is too near zero to tell whether the crystal would distort."]}, "run_times": {"this_property": ["Our DFT code, r²SCAN+rVV10 finite-difference Γ-point phonons with their ground state (9 atoms, 75 k-points): 76 s on 16 vCPUs (Intel Xeon).", "Our DFT code, r²SCAN DFPT permittivity and Born charges with their ground state (9 atoms, 75 k-points, further k-points of its own for the field's response): 17 s on 16 vCPUs (AMD EPYC).", "Together these used 25 vCPU-minutes."]}}